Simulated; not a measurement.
{"formula": "Mn2TiV3(PO4)6", "space_group": "R3", "property": "magnetic ground state among collinear orders", "method": {"name": "r²SCAN", "program": "dft", "known_error": "On oxides and halides that come out as metals without a U in our tests, it told rightly whether a magnet has a net moment or is an antiferromagnet in 25 of 44, and gave moments to 32 of 38 that have no magnetic order. Its competing phases and elements may have used any of our builds. Put on one zero, their energies agreed within 0.13 meV per atom in nine of ten, but about one magnetic run in fifty ended in another state."}, "notes": ["The moments are spins alone, and a site's is that within a sphere whose radius is about 0.4 of its atom's shortest bond.", "A label such as Mn1 counts that element's sites, in the structure's order.", "Without a U, r²SCAN can turn an insulating oxide or halide with moments into a metal.", "r²SCAN can give a metal moments that are too large, or that the real one lacks, and can choose the wrong order."], "caution": "Some of these results are doubtful; see the notes after them.", "values": {"magnetic_order": "ferrimagnetic", "kind_of_order_is_decided_in_this_method": false, "net_moment_μB_per_formula_unit": 5.0, "magnetisation_T": 0.13, "site_moments_μB": {"Mn1": 4.28, "Mn2": 4.29, "V1": -1.26, "V2": -1.21, "V3": -1.34}, "spin_polarisation_at_fermi_level_percent": -100, "whole_band_gap_of_the_insulating_spin_eV": 2.24, "list_of_orders_from_another_structure_or_filling": [{"order": "spins opposed in all of the Mn1–V3 pairs at 2.96 Å, all of the Mn1–V1 pairs at 2.98 Å, all of the Mn2–V2 pairs at 2.99 Å, none of the V1–V2 pairs at 4.44 Å and 2/3 of the Mn1–V2 pairs at 4.96 Å", "energy_meV_per_magnetic_atom": -47}, {"order": "spins opposed in all of the Mn1–V3 pairs at 2.96 Å, all of the Mn1–V1 pairs at 2.98 Å, all of the Mn2–V2 pairs at 2.99 Å, none of the V1–V2 pairs at 4.44 Å and 1/3 of the Mn1–V2 pairs at 4.96 Å", "energy_meV_per_magnetic_atom": -45}, {"order": "spins opposed in all of the Mn1–V3 pairs at 2.96 Å, all of the Mn1–V1 pairs at 2.98 Å, none of the Mn2–V2 pairs at 2.99 Å, none of the V1–V2 pairs at 4.44 Å and 2/3 of the Mn1–V2 pairs at 4.96 Å", "energy_meV_per_magnetic_atom": -44}, {"order": "the ground state's order (spins opposed in all of the Mn1–V3 pairs at 2.96 Å, all of the Mn1–V1 pairs at 2.98 Å, all of the Mn2–V2 pairs at 2.99 Å, none of the V1–V2 pairs at 4.44 Å and all of the Mn1–V2 pairs at 4.96 Å)", "energy_meV_per_magnetic_atom": -6.3}, {"order": "parallel spins", "energy_meV_per_magnetic_atom": 0}]}, "structure": {"cell": {"a": 8.553, "c": 20.789}, "sites": [["Mn", "3a", 0, 0, -0.0008], ["Mn", "3a", 0, 0, 0.4982], ["Ti", "3a", 0, 0, 0.6443], ["V", "3a", 0, 0, 0.1418], ["V", "3a", 0, 0, 0.3562], ["V", "3a", 0, 0, 0.8584], ["P", "9b", 0.0013, 0.7104, 0.2493], ["P", "9b", 0.0414, 0.3748, 0.4175], ["O", "9b", -0.0034, 0.1862, 0.6903], ["O", "9b", 0.0029, 0.8087, 0.1882], ["O", "9b", 0.022, 0.8342, 0.9219], ["O", "9b", 0.0179, 0.1842, 0.4208], ["O", "9b", 0.1394, 0.661, 0.9767], ["O", "9b", 0.14, 0.4726, 0.4778], ["O", "9b", 0.17, 0.4793, 0.7437], ["O", "9b", 0.1691, 0.686, 0.245]], "relaxed_in": "r²SCAN", "starting_structure": "a calculated one from the Materials Project"}, "ground_state": {"method": "r²SCAN", "program": "dft", "energy_above_hull_meV_per_atom": 3}, "notes_on_the_results": {"notes": ["By their coarse meshes of k-points, the list's energies can be several meV off.", "The polarisation is averaged over about 0.1 eV, and is negative since it favours the minority spin.", "In r²SCAN+U the crystal comes out antiferromagnetic instead.", "The magnetic order is undecided, since the lowest states are too close to rank with confidence. One of them has opposed spins and no net moment, and the values are for another. Spins are opposed in all of the Mn1–V3 pairs at 2.93 Å and in all of the Mn2–V2 pairs at 2.95 Å.", "This is the lowest state found from 46 collinear starts. The list's distances and energies, per Mn or V atom, are from rougher runs with fewer k-points, on the structure to which parallel spins first relaxed. With the two compared states relaxed and with the full k-points, this state lies 10.3 meV per Mn or V atom below parallel spins. The order that is lowest in the list ends 0.1 meV per Mn or V atom above this one. The list leaves out further states, from −44 up.", "Parallel spins gain 44 meV per Mn or V atom on leaving the crystal's symmetry, under which the electrons share a degenerate level's orbitals equally. That comes from filling some of those orbitals rather than others, together with the distortion, and mostly from the filling if the atoms hardly move. The comparison of the orders allows for it.", "A distortion to a lower symmetry strains the crystal by up to 0.3% and shifts atoms by up to 0.03 Å, which is averaged out in the structure that is given. Before that averaging, V3 has 6 O at 1.91 to 2.04 Å; Mn1 has 6 O at 2.19 to 2.23 Å; Mn2 has 6 O at 2.19 to 2.24 Å.", "The list is from before parallel spins gained 44 meV per Mn or V atom, so its differences hold much of that gain, and aren't couplings of the spins.", "The ground state's Fermi level lies about 0.8 eV above a gap of about 0.3 eV, with 5 electrons between them for every 36 atoms, and about 0.1 eV below a gap of about 0.3 eV, with 1 hole between them for every 36 atoms. It is a half-metal, with its gap in the majority spin."]}}